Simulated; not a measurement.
{"formula": "Na3Ca2SbO6", "space_group": "Fddd", "property": "spin–orbit splittings at the band edges", "method": {"name": "r²SCAN with spin–orbit coupling", "program": "dft", "known_error": "In our tests on 11 semiconductors with no atom heavier than tellurium, r²SCAN's split-off energies were typically 5% under the measured ones (in Carrier and Wei, arXiv:cond-mat/0403409), while its gaps are usually too narrow, and its spin splittings have had only one test against measurement (Sakano et al., arXiv:1205.3005)."}, "notes": ["The bands, and so the gap, were made self-consistent with spin–orbit coupling, with no atom moved.", "The crystal has an inversion, which with time reversal keeps every level twofold, so no band's spins are split.", "Coordinates of k are in the reciprocal axes of the conventional cell.", "The remaining notes are on the crystal's structure and ground state.", "The gap in r²SCAN is typically 20 to 30% too narrow, by our tests."], "caution": "The crystal's structure or ground state is in some doubt; see the notes after the results.", "values": {"r²SCAN_gap_without_the_coupling_eV": 3.52, "r²SCAN_gap_with_the_coupling_eV": 3.53, "valence_top_at": "zone-boundary point k = (0, 1, 1)", "conduction_bottom_at": "Γ", "valence_spin_splitting_meV": 0, "valence_spin_splitting_coefficient_α_eV_Å": 0, "conduction_spin_splitting_meV": 0, "conduction_spin_splitting_coefficient_α_eV_Å": 0}, "structure": {"origin_choice": 2, "cell": {"a": 6.603, "b": 9.487, "c": 19.638}, "sites": [["Na", "8a", 0.125, 0.125, 0.125], ["Na", "16g", 0.125, 0.125, 0.2886], ["Ca", "16g", 0.125, 0.125, 0.4555], ["Sb", "8b", 0.125, 0.125, 0.625], ["O", "16f", 0.125, 0.4124, 0.125], ["O", "32h", 0.0916, 0.3726, 0.8013]], "relaxed_in": "r²SCAN", "starting_structure": "a guess, made by putting other elements into another crystal's structure, and relaxing or resizing it with learned potentials"}, "ground_state": {"method": "r²SCAN", "program": "dft", "energy_above_hull_meV_per_atom": 0, "magnetic_order": "none"}, "notes_on_the_results": {"notes": ["Without the coupling, neither edge is a threefold level that lies clear of the other bands, so no split-off energy is given.", "The remaining notes are on the crystal's structure and ground state.", "Learned potentials relaxed some other structures of this formula and put them higher, and DFT didn't calculate them, so one may still be lower."]}, "run_times": {"this_property": ["r²SCAN+SOC single point with band energies (24 atoms, 32 k-points, with a search for the band edges over many further k-points): 31 s on 16 vCPUs (Intel Xeon)."]}}